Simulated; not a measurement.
{"formula": "GaSb", "space_group": "F-43m", "property": "a dopant's or impurity's charge states, levels and formation energy", "of": {"defect": "P on Sb's site"}, "series": ["Guests on Sb's site in GaSb (F-43m)", "P on Sb's site in different crystals"], "results": {"r²SCAN+rVV10": {"method": {"name": "r²SCAN+rVV10 supercell at one k-point, searched from several starting structures in PBEsol, corrected for its size, and set against HSE06's band edges, with the energies of the states that are stable or nearly so from a larger supercell of 128 atoms at four k-points", "program": "VASP 6.6.1 for the supercells and the alignment of the band edges, and our DFT code for the host's permittivities, gap in HSE06 and competing phases, with our own scripts for the search, the relaxations and the size correction", "known_error": "As it's run here, against 16 measured levels of s and p elements on a site (12 in Si or Ge), this method was 0.09 eV off on average, or 7% of the gap (34% at worst), where guessing mid-gap is 31% off. That passed our mark. It gave no value for 2 more. The tests of the method as it's run here weren't blind: the calculation, and our rules for which values count, were refined after results on those cases had been seen, though nothing was fitted to them. Formation energies were checked only for 8 interstitial 3d metals in Si, and were 0.43 eV (16%) from measured ones on average, and mostly too low.", "formation_energies": "They are VASP's, all raised by 0.01 eV, which is our DFT code's difference from it on single points at a charge of 0, each with its own elements. That is because VASP's PAW files here are lighter."}, "values": {"host_band_gap_in_HSE06_eV": 0.88, "stable_charges": [0], "transition_levels": [], "formation_energy_with_fermi_level_at_valence_band_top_eV": {"0": 0.42}, "formation_energy_with_fermi_level_in_mid_gap_eV": 0.42, "growth_for_these_energies": {"favours_the_defect": "most", "chemical_potentials_from_elements_at_0_K_eV": {"P": -1.03, "Sb": -0.42}, "in_equilibrium_with": ["solid GaP from the Materials Project"]}}, "bader_charges": {"method": "Bader's partition of r²SCAN+rVV10's density in our DFT code, on VASP's structures and spins, in units of e. They are usually much smaller than formal charges.", "by_the_cell's_charge": {"0": {"guest": -0.85, "atom_that_it_replaces": -0.37, "nearest_neighbours": [{"element": "Ga", "count": 4, "mean_charge": 0.51, "in_the_perfect_crystal": 0.37}]}}}, "second_code": {"method": "Our DFT code repeated the stable states in r²SCAN+rVV10 as single points on VASP's structures and spins, with its own PAW files and its own energies of the elements. It then searched each for a lower electronic state, with the spin free and the atoms held. The structures, the band edges, any change in a larger supercell and any hydrogen-like estimate are taken from the first calculation, so those aren't checked.", "formation_energy_from_the_elements_in_mid_gap": {"VASP_eV": -0.2, "dft_eV": -0.19, "difference_as_percent": 4.0}, "search_by_charge": {"0": "It found no state more than 0.05 eV lower."}}}, "HSE06": {"method": {"name": "HSE06 supercell at one k-point, with the atoms relaxed from where r²SCAN+rVV10 left them after a search in PBEsol, and corrected for its size, with r²SCAN+rVV10's changes of energy in a larger supercell of 128 atoms at four k-points", "program": "Our DFT code, after the semilocal runs in VASP 6.6.1, with our own scripts for the search, the relaxations and the size correction", "known_error": "As it's run here, against 18 measured levels of s and p elements on a site (13 in Si or Ge), this method was 0.08 eV off on average, or 9% of the gap (36% at worst), and mostly too high, where guessing mid-gap is 32% off. That passed our mark. The tests of the method as it's run here weren't blind: the calculation, and our rules for which values count, were refined after results on those cases had been seen, though nothing was fitted to them."}, "values": {"host_band_gap_eV": 0.88, "stable_charges": [0], "transition_levels": []}}, "DD-RSH-CAM": {"method": {"name": "DD-RSH-CAM supercell at one k-point, with the atoms relaxed from where r²SCAN+rVV10 left them after a search in PBEsol, and corrected for its size, with r²SCAN+rVV10's changes of energy in a larger supercell of 128 atoms at four k-points", "program": "Our DFT code, after the semilocal runs in VASP 6.6.1, with our own scripts for the search, the relaxations and the size correction", "known_error": "As it's run here, against 16 measured levels of s and p elements on a site (13 in Si or Ge), this method was 0.10 eV off on average, or 10% of the gap (42% at worst), and mostly too high, where guessing mid-gap is 31% off. That passed our mark. It gave no value for 2 more. The tests of the method as it's run here weren't blind: the calculation, and our rules for which values count, were refined after results on those cases had been seen, though nothing was fitted to them."}, "values": {"host_band_gap_eV": 1.01, "stable_charges": [0], "transition_levels": []}}}, "formation_energy_from_the_elements_in_mid_gap": {"about": "The guest comes from its element at 0 K, and any atom that it replaces returns to its own, so no compound limits their chemical potentials. The Fermi level is in the middle of HSE06's gap, and each method has its own lowest charge there. The elements have r²SCAN's structures and magnetic orders in each method, but for weak moments and moves worth under 0.05 eV, and any change that r²SCAN found in a larger supercell is added in each. Unless it's noted otherwise, the r²SCAN and rev-vdW-DF2 values are VASP's, shifted by our DFT code's difference from it on single points in r²SCAN. The HSE06 value comes from the same code and supercells as its levels, with no dispersion forces. The rev-vdW-DF2 value comes from single points in VASP on r²SCAN's structures and spins, at each charge within 0.5 eV of the lowest in r²SCAN. HSE06's and rev-vdW-DF2's formation energies haven't been checked against measurements.", "r²SCAN+rVV10": {"program": "VASP, shifted towards our DFT code", "charge": 0, "energy_eV": -0.19}, "HSE06": {"program": "our DFT code", "charge": 0, "energy_eV": -0.22, "by_charge_with_fermi_level_at_valence_band_top_eV": {"0": -0.22}}, "rev-vdW-DF2": {"program": "VASP, shifted towards our DFT code", "charge": 0, "energy_eV": -0.38}, "agreement": {"on_the_sign": "they agree", "spread_eV": 0.19, "spread_as_percent_of_the_mean_size": 72}}, "explaining_quantities": {"about": "These are for the first supercell, and the charges that came out stable, except those whose energy is only an estimate. Each functional relaxes from the last one's structure, and stops once it's predicted to gain under 8 meV more (16 in r²SCAN, after its first step), so distances may be a few hundredths of an Å off its own minimum, or still the last one's. One k-point can split bonds that should be equal, by as much as 6% for a soft centre in a narrow gap, and so a splitting of that size doesn't show a real distortion. A guest's move off its site may be false too. Orbitals are Kohn–Sham ones at the supercell's one k-point, which misses the band edges, and count from that functional's own valence-band top with no correction for the cell's charge, so they aren't transition levels. The nearest atoms needn't all be bonded.", "host_band_edges_on_r²SCAN+rVV10's_structure_with_the_mean_potentials_aligned": {"r²SCAN+rVV10": {"valence_band_top_eV": 0.0, "conduction_band_bottom_eV": 0.5}, "HSE06": {"valence_band_top_eV": -0.2, "conduction_band_bottom_eV": 0.67}}, "host_static_permittivity_in_r²SCAN_principal_values": [16.3, 16.3, 16.3], "r²SCAN+rVV10": {"moments_and_shares": "within VASP's atomic spheres", "nearest_atoms_of_the_replaced_atom_Å": {"Ga": [2.64, 2.64, 2.64, 2.64]}, "by_charge": {"0": {"no_atom_moved_in_this_functional": true, "nearest_atoms_Å": {"Ga": [2.45, 2.45, 2.45, 2.45]}, "guest_off_its_site_Å": 0.0, "largest_move_of_a_host_atom_Å": 0.2, "the_cell's_moment_μB": 0, "highest_filled_orbital": {"eV": -0.16, "percent_on_the_guest": 1}, "lowest_empty_orbital": {"eV": 1.05, "percent_on_the_guest": 8}}}}, "HSE06": {"moments_and_shares": "Hirshfeld's and Voronoi's, in our DFT code", "nearest_atoms_of_the_replaced_atom_Å": {"Ga": [2.64, 2.64, 2.64, 2.64]}, "by_charge": {"0": {"no_atom_moved_in_this_functional": true, "nearest_atoms_Å": {"Ga": [2.45, 2.45, 2.45, 2.45]}, "guest_off_its_site_Å": 0.0, "largest_move_of_a_host_atom_Å": 0.2, "the_cell's_moment_μB": 0, "highest_filled_orbital": {"eV": -0.22, "percent_on_the_guest": 1}, "lowest_empty_orbital": {"eV": 1.47, "percent_on_the_guest": 8}}}}, "DD-RSH-CAM": {"moments_and_shares": "Hirshfeld's and Voronoi's, in our DFT code", "nearest_atoms_of_the_replaced_atom_Å": {"Ga": [2.64, 2.64, 2.64, 2.64]}, "by_charge": {"0": {"no_atom_moved_in_this_functional": true, "nearest_atoms_Å": {"Ga": [2.45, 2.45, 2.45, 2.45]}, "guest_off_its_site_Å": 0.0, "largest_move_of_a_host_atom_Å": 0.2, "the_cell's_moment_μB": 0, "highest_filled_orbital": {"eV": -0.19, "percent_on_the_guest": 1}, "lowest_empty_orbital": {"eV": 1.46, "percent_on_the_guest": 8}}}}}, "structure": {"host": {"relaxed_in": "r²SCAN+rVV10", "relaxed_by": "our DFT code", "cell": {"a": 6.105}, "sites": [["Ga", "4a", 0, 0, 0], ["Sb", "4c", 0.25, 0.25, 0.25]], "starting_structure": "a calculated one from the Materials Project"}, "defect_in_r²SCAN+rVV10": {"supercell_vectors_Å": [[9.157, 0.0, -9.157], [0.0, 9.157, -9.157], [9.157, 9.157, 0.0]], "the_16_nearest_atoms_from_the_guest_by_charge_Å": {"0": [["Ga", -1.41, -1.42, -1.41], ["Ga", 1.41, -1.42, 1.41], ["Ga", 1.42, 1.41, -1.42], ["Ga", -1.42, 1.41, 1.42], ["Sb", 3.02, 0.0, -3.02], ["Sb", 3.02, -3.02, 0.0], ["Sb", 0.0, -3.03, 3.02], ["Sb", -3.02, -3.03, 0.0], ["Sb", -3.03, 0.0, 3.02], ["Sb", 3.03, -0.01, 3.02], ["Sb", 0.0, -3.03, -3.02], ["Sb", -3.03, -0.01, -3.02], ["Sb", 3.03, 3.02, -0.01], ["Sb", -0.01, 3.02, 3.03], ["Sb", -3.03, 3.02, 0.01], ["Sb", 0.01, 3.02, -3.03]]}}}, "notes": {"on all the methods": ["Charges from +2 to −2 were calculated, in a supercell of 54 atoms whose images lie 12.9 Å apart. There, at one mean-value k-point, away from Γ, VASP relaxed 19 defect structures with PBEsol, and then, with r²SCAN+rVV10, the best at each charge that the defect held. A relaxation stops, often at its first step in the second functional, once it is predicted to gain under 4 meV more in the first or 8 meV in the second (16 after its first step), and that gain is counted. One that runs out of steps may have up to 50 meV left. The size correction (after Kumagai and Oba) uses a static permittivity of 16.3. Across a direct gap of only 0.53 eV that permittivity may be too large, and so the correction too small. Of the structures in PBEsol, 4 began from random distortions, at a charge of 0. Where PBEsol left other forms near the best there, the lowest few were relaxed in r²SCAN+rVV10 too. That stage found no clearly lower state that is counted.", "At a charge of 0, it has 4 Ga at 2.45 Å, where Sb had 4 Ga at 2.64 Å.", "An electron that might trap itself beside it wasn't sought.", "Only the nearest neighbours are listed, so longer bonds may be left out.", "Every value leaves out spin–orbit coupling, which in r²SCAN+rVV10 narrows the host's gap by 0.22 eV (42%).", "The host was relaxed with its symmetry kept. On a coarser k-mesh that both codes took, VASP's gap with the supercell's PAW files differs from our DFT code's in HSE06 by +0.007 eV (+0.8%), and in DD-RSH-CAM by +0.060 eV (+5.9%). The conduction-band bottom is set by our DFT code's gap, so depths below it from VASP's cells would change by as much against VASP's own.", "DD-RSH-CAM's share of exact exchange comes from the electronic permittivity in r²SCAN, and wasn't made self-consistent. Fitted to the screening in the random-phase approximation on r²SCAN's bands, its inverse range is 1.16 Å⁻¹.", "The search can still miss a lower structure. In 91 settled defects of a random sample, twelve further random starting structures at each charge that they held lowered the least energy at some Fermi level by over 0.1 eV in 11, in r²SCAN's first supercell. The median of those falls was 0.4 eV (17% of the gap), and the largest 1.9 eV. Counting unstable charges too, 27 of 424 states fell by over 0.1 eV. This record's values include no such further random structures.", "To scale any error here, 0.1 eV is 11% of this crystal's gap in HSE06. The tests and other runs of ours that the methods' notes cite mostly used earlier builds of the programs."], "on r²SCAN+rVV10": ["Aligned by the mean electrostatic potential, HSE06's valence-band top lies 0.20 eV below r²SCAN+rVV10's, and its conduction-band bottom 0.18 eV above r²SCAN+rVV10's, whose gap is 0.50 eV with the supercell's settings. Unless it is said below, a deep level stays put while those edges move, so its depth changes by that edge's shift.", "With r²SCAN+rVV10, VASP also relaxed the states that are stable or nearly so in a larger supercell, of 128 atoms whose images lie 17.3 Å apart, and corrected them likewise. That changed their energies by −0.06 eV at 0. In that cell they and the perfect crystal were last relaxed with four k-points in place of one, which by itself changed their energies by up to 0.01 eV. The results include those changes, while the structures are the first cell's. Any other charge takes the change of the nearest one that was repeated. Counting from the valence-band top, the first cell alone gave no level in the gap.", "The defect is neutral at every Fermi level, with no level in the gap.", "With the Fermi level at the valence-band top, the formation energy is 3.54 eV at a charge of −2. By these runs that charge is never stable, and in a larger cell the defect may not keep it.", "At a charge of −1, where it isn't stable, the last carriers may be the band's own, which only so small a cell holds near the defect.", "The chemical potentials rest on energies at 0 K in r²SCAN+rVV10, by our DFT code, of the elements, the host and any competing phases, each relaxed within its symmetry and searched for lower magnetic states in small cells. Those phases were picked from lists of known and predicted crystals by earlier calculations and learned potentials' estimates, so one may have been missed. Unmeasured cells that seem to be only the host with a little of the guest weren't counted.", "The formation energy depends only on the difference between the two chemical potentials, and other pairs may give the same."], "on HSE06": ["Our DFT code then relaxed the perfect cell and three of the defect's structures in HSE06, on the same lattice but without dispersion forces. The perfect cell's atoms hardly moved. The valence-band top is the perfect cell's highest level, moved by HSE06's step from its k-point to the true top, and the gap of 0.9 eV is HSE06's by our DFT code.", "At each structure's end our DFT code searched for a lower electronic state, with the net spin free. The atoms were held in that search, so it can miss a state that is lower only once they have moved. For the states that count it found none more than 0.03 eV lower.", "With r²SCAN+rVV10, VASP also relaxed the states that are stable or nearly so in a larger supercell, of 128 atoms whose images lie 17.3 Å apart, and corrected them likewise. That changed their energies by −0.06 eV at 0. In that cell they and the perfect crystal were last relaxed with four k-points in place of one, which by itself changed their energies by up to 0.01 eV. HSE06 wasn't run in that cell, and its energies at those charges are given the same changes. Any other charge takes the change of the nearest one that was repeated.", "The defect is neutral at every Fermi level, with no level found in the gap. No positive state was found to be stable in the gap. No negative state was found to be stable in the gap.", "Counting from the valence-band top, the study from r²SCAN+rVV10's energies, in the same gap, has no level in the gap.", "The defect's own relaxation in HSE06 gained 0.00 eV at 0, 0.01 eV at −1 and 0.01 eV at −2."], "on DD-RSH-CAM": ["Our DFT code then relaxed the perfect cell and three of the defect's structures in DD-RSH-CAM, on the same lattice but without dispersion forces. The perfect cell's atoms hardly moved. The valence-band top is the perfect cell's highest level, moved by DD-RSH-CAM's step from its k-point to the true top, and the gap of 1.0 eV is DD-RSH-CAM's by our DFT code. DD-RSH-CAM's share of exact exchange falls from 100% at short range to 7% at long range, which is the inverse of the crystal's electronic permittivity, and is half way between at 0.4 Å.", "At each structure's end our DFT code searched for a lower electronic state, with the net spin free. The atoms were held in that search, so it can miss a state that is lower only once they have moved. For the states that count it found none more than 0.03 eV lower.", "With r²SCAN+rVV10, VASP also relaxed the states that are stable or nearly so in a larger supercell, of 128 atoms whose images lie 17.3 Å apart, and corrected them likewise. That changed their energies by −0.06 eV at 0. In that cell they and the perfect crystal were last relaxed with four k-points in place of one, which by itself changed their energies by up to 0.01 eV. DD-RSH-CAM wasn't run in that cell, and its energies at those charges are given the same changes. Any other charge takes the change of the nearest one that was repeated.", "The defect is neutral at every Fermi level, with no level found in the gap. No positive state was found to be stable in the gap. No negative state was found to be stable in the gap (though the crossing (0/−1) lies only 0.36 eV inside the conduction band).", "Counting from the valence-band top, the study from r²SCAN+rVV10's energies, in HSE06's gap of 0.9 eV, has no level in the gap.", "The defect's own relaxation in DD-RSH-CAM gained 0.00 eV at 0, 0.01 eV at −1 and 0.01 eV at −2."]}, "run_times": ["HSE06 single point, with a search for lower states, in our DFT code (54 atoms): 175 s on 8 vCPUs (AMD EPYC).", "HSE06 relaxation, with a search for lower states, in our DFT code, 4 runs (54 atoms): 77 to 1,213 s each on 8 vCPUs (AMD EPYC, Intel Xeon).", "HSE06 band edges of the host in our DFT code (2 atoms): 7 s on 16 vCPUs (AMD EPYC).", "DD-RSH-CAM single point, with a search for lower states, in our DFT code (54 atoms): 216 s on 8 vCPUs (AMD EPYC).", "DD-RSH-CAM relaxation, with a search for lower states, in our DFT code, 4 runs (54 atoms): 134 to 1,511 s each on 8 vCPUs (AMD EPYC, Intel Xeon).", "DD-RSH-CAM band edges of the host in our DFT code (2 atoms): 6 s on 16 vCPUs (AMD EPYC).", "HSE06 single point of a reference in our DFT code, 2 runs (2 to 4 atoms): 9 to 18 s each on 8 vCPUs (AMD EPYC).", "r²SCAN+rVV10 single point, with a search for lower states, in our DFT code, 2 runs (54 atoms): 42 to 44 s each on 8 vCPUs (AMD EPYC).", "r²SCAN+rVV10 single point of a reference in our DFT code, 2 runs (2 to 4 atoms): 5 s each on 8 vCPUs (AMD EPYC, Intel Xeon)."]}